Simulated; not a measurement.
{"formula": "Sr2MnPt2", "space_group": "Immm", "property": "Bader charges", "method": {"name": "r²SCAN, with Bader's analysis of the density", "program": "our DFT code", "known_error": "In our tests on over 100 crystals, our DFT code's and VASP's mean charges of an element differed by 0.01 e in the median, and by about 0.3 e at most, in perchlorates, where our DFT code's match a calculation with all the electrons."}, "notes": ["A Bader charge is not an oxidation state: in a salt it's usually smaller, and in an alloy it also counts how the atoms share the space.", "Our own script averages the atoms' charges, and gives any maximum of the density on a bond between two like atoms of a non-metal or metalloid to those atoms.", "Electrons between the atoms, as in an electride, count as an atom's unless the density has a maximum there.", "The values leave out spin–orbit coupling.", "The remaining notes are on the crystal's structure and ground state.", "r²SCAN can give a metal moments that are too large, or that the real one lacks, and can choose the wrong order."], "values": {"mean_charges_e": {"Sr": 1.31, "Mn": 0.39, "Pt": -1.5}, "mean_basin_volumes_Å3": {"Sr": 19.5, "Mn": 19.9, "Pt": 30.5}}, "structure": {"cell": {"a": 4.373, "b": 5.784, "c": 9.485}, "sites": [["Sr", "4i", 0, 0, 0.3021], ["Mn", "2b", 0, 0.5, 0.5], ["Pt", "4g", 0, 0.2558, 0]], "relaxed_in": "r²SCAN", "starting_structure": "a calculated one from the Alexandria database"}, "ground_state": {"method": "r²SCAN", "program": "our DFT code", "energy_above_hull_meV_per_atom": 15, "magnetic_order": "antiferromagnetic"}, "run_times": {"this_property": ["Our DFT code, r²SCAN single point with Bader charges (10 atoms, 405 k-points, spin-polarised): 34 s on 16 vCPUs (AMD EPYC)."]}}